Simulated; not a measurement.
{"formula": "Bi2W2O9", "space_group": "Pbcn", "property": "relaxed structure and formation energy", "method": {"name": "r²SCAN", "program": "dft", "known_error": "On oxides and halides in our tests, it missed measured formation enthalpies by 0.07 eV per atom and volumes by 1% on average. Its competing phases and elements may have used one too. Put on one zero, their energies agreed within 0.13 meV per atom in nine of ten, but about one magnetic run in fifty ended in another state."}, "notes": ["The values with spin–orbit coupling rest on a further run, with no atom moved. All the others leave it out. In our tests on four compounds of Pb, formation energies lay 0.12 eV per atom below measured enthalpies on average without the coupling, and 0.03 below with it.", "The hull is built from a list of measured and predicted phases of these elements, in the same method. Most of those were relaxed by a learned potential and then loosely by DFT, which in a few left the potential's cell as it was.", "In our tests the cohesive energies of 22 transition metals missed by 0.4 eV per atom on average, and a compound carries its elements' errors in proportion.", "Without spin–orbit coupling, which lowers free atoms of Tl, Pb, Bi and Po, the cohesive energy is too high.", "A label such as O1 counts that element's sites, in the structure's order.", "The formation energy is relative to rhombohedral Bi, bcc W and O₂ molecules."], "values": {"formation_energy_eV_per_atom": -1.993, "energy_above_hull_meV_per_atom": 0, "cohesive_energy_eV_per_atom": 5.54, "band_gap_eV": 2.82, "gap_is_direct": false, "least_direct_gap_eV": 2.87, "density_g_per_cm3": 8.73, "volume_Å3_per_atom": 13.6, "magnetic_order": "none", "formation_energy_with_spin_orbit_eV_per_atom": -1.91, "band_gap_with_spin_orbit_eV": 2.73, "least_direct_gap_with_spin_orbit_eV": 2.8, "dimensions_of_bonding": 3, "is_polar": false, "nearest_neighbours_Å": {"W–O": 1.77, "Bi–O": 2.18}, "neighbours": {"Bi": "7 O (6 at 2.18 to 2.52 and 1 at 3.00 Å) [2 more O at 3.42 Å]", "W": "6 O (4 at 1.77 to 1.90 and 2 at 2.15 to 2.16 Å) [WO₆ octahedron, uneven bonds, angles 81 to 100°]", "O1": "2 W at 1.90 Å (162° apart)", "O2": "2 W at 1.77 and 2.16 Å (163° apart)", "O3": "2 W at 1.79 and 2.15 Å (151° apart) and 1 Bi at 3.00 Å", "O4": "1 W at 1.86 Å and 2 Bi at 2.48 and 2.52 Å", "O5": "4 Bi at 2.18 to 2.52 Å"}, "shortest_distances_of_other_pairs_Å": {"Bi–Bi": 3.69, "W–W": 3.75, "Bi–W": 3.83}, "lowest_mixture_of_other_formulas": [{"formula": "Bi2WO6", "space_group": "Pca2_1", "share_of_atoms": 0.692, "formation_energy_eV_per_atom": -1.844, "structure_is_from": "the Materials Project"}, {"formula": "WO3", "space_group": "Pbcn", "share_of_atoms": 0.308, "formation_energy_eV_per_atom": -2.313, "structure_is_from": "the Materials Project"}], "energy_above_that_mixture_meV_per_atom": -4}, "measured": ["Measured at 298 K: a = 23.705 Å, b = 5.415 Å and c = 5.434 Å (Tian et al., CrystEngComm, 2018; COD 7230340). The relaxed volume is 1.4% larger. In the measured cell, the relaxed fractional coordinates put every atom within 0.07 Å of its measured place.", "The calculation began from the structure of COD 7213033 (doi:10.1039/a900992b).", "Measured on Bi2W2O9 (aurivillius-like): band gap 3.0 eV.", "Measured: volume 13.41 Å³/atom (298 K, diffraction)."], "structure": {"cell": {"a": 23.836, "b": 5.436, "c": 5.458}, "sites": [["Bi", "8d", 0.1963, 0.2282, 0.1342], ["W", "8d", 0.0764, 0.2543, 0.6666], ["O", "4c", 0, 0.6911, 0.25], ["O", "8d", 0.0655, 0.0424, 0.4254], ["O", "8d", 0.0879, 0.4694, 0.9937], ["O", "8d", 0.1515, 0.1809, 0.7268], ["O", "8d", 0.2498, 0.012, 0.4141]], "relaxed_in": "r²SCAN", "before_relaxation": {"source": "a measured one from the Crystallography Open Database", "space_group": "Pna2_1", "cell": {"a": 5.44, "b": 5.413, "c": 23.74}, "sites": [["Bi", "4a", 0.1444, 0.0188, 0], ["Bi", "4a", 0.1441, 0.5223, 0.1085], ["W", "4a", 0.163, 0.0032, 0.2276], ["W", "4a", 0.1679, 0.5083, 0.8811], ["O", "4a", 0.002, 0.8, 0.8886], ["O", "4a", 0.011, 0.721, 0.7142], ["O", "4a", 0.063, 0.227, 0.5588], ["O", "4a", 0.066, 0.702, 0.3699], ["O", "4a", 0.09, 0.76, 0.5593], ["O", "4a", 0.1, 0.196, 0.7362], ["O", "4a", 0.215, 0.948, 0.1539], ["O", "4a", 0.23, 0.409, 0.9612], ["O", "4a", 0.235, 0.554, 0.8034]]}}, "notes_on_the_results": {"notes": ["DFT reaches this structure both by itself and after a learned potential has taken the relaxation's first steps. No distortion of lower symmetry was looked for, except any that an order of spins or orbitals brings, so the crystal may be unstable against one.", "The crystal's relaxation began in space group Pna2_1 with 52 atoms in the primitive cell, and ended within 0.03 Å of the higher symmetry of space group Pbcn.", "Through its 7 O, Bi shares edges with 6 Bi and 1 W, and corners with 2 Bi and 2 W. Through its 6 O, W shares an edge with 1 Bi, and corners with 2 Bi and 5 W (W–O–W 151 to 163°).", "No other structure of this formula was found to lie lower.", "The relaxed crystal is itself among the listed phases, one from the Materials Project, and the Materials Project or the COD lists a sample in its space group.", "No moments survive from a start with parallel spins.", "The band gap is indirect, from a point near k = (0, 0, 0.2) to a point near k = (0, 0.13, 0). At their nearest, the two edges' k-points lie 0.28 Å⁻¹ apart. The least direct gap lies at a point near k = (0, 0.08, 0). Here k is in the reciprocal axes of the conventional cell.", "Without spin–orbit coupling, a wide gap in r²SCAN of an oxide of Bi is typically within about 10% of the measured edge of absorption."]}, "run_times": {"relaxation_and_ground_state": ["The learned potential PET-MAD, first guess at the structure, which DFT may not use (52 atoms): 18 s on 4 vCPUs (AMD EPYC).", "r²SCAN single point, 2 runs (52 atoms, 18 k-points, spin-polarised): 29 to 41 s each on 16 vCPUs.", "r²SCAN single point (52 atoms, 12 k-points): 36 s on 4 vCPUs (AMD EPYC).", "r²SCAN relaxation, 3 runs (52 atoms): from 25 s (12 k-points, 8 steps) to 73 s (18 k-points, 13 steps) on 16 vCPUs (AMD EPYC), summing to 2.3 min.", "r²SCAN single point with band energies, 3 runs (52 atoms, 18 k-points): from 22 s (bands at 7 k-points) to 44 s (bands at 42 k-points) on 16 vCPUs (AMD EPYC), summing to 95 s.", "r²SCAN+SOC single point with band energies (52 atoms, 12 k-points, bands at 15 k-points): 93 s on 16 vCPUs (AMD EPYC).", "Together these used 1.8 vCPU-hours."]}}